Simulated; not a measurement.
{"formula": "AgHg4F10", "space_group": "C2/m", "property": "orbital make-up of the electronic states", "method": {"name": "r²SCAN, with Löwdin's projections of the states", "program": "our DFT code", "known_error": "In our tests on 61 crystals, our DFT code and VASP agreed within 0.05 eV on a centre and 1 point on a share nine times in ten, but another choice of orbitals often changes a share by 10 to 60% of itself, and typically moves a centre by 0.1 eV, or by 0.3 for an early metal's d and 0.7 for a metal's p."}, "notes": ["Our DFT code projects the states on free atoms' orbitals, made orthogonal by Löwdin's method, and our own script averages over energy, so counts and shares are approximate.", "A shell's centre is the mean energy of the middle 80% of its filled states, over all its element's atoms, and its marks are the means around their 10% and 90% points. Its count includes its share of the bonds, so a formally empty shell has one too.", "What a shell has below the lowest energy that is counted, as in the 2s bands of N, O and F, is left out, so its count can be short.", "Energies are from the valence-band top, and states are counted down to −12 eV, or −17 for Hg 5d. A shell may have gaps between its marks, so its centre is a mean and needn't be a level. Weight in a distant band can pull a mark far out, and the centre too.", "The shares of the highest filled and the lowest empty state are means over any states that are degenerate with them. Those within 0.3 eV can differ, since a flatter band nearby can outweigh that state.", "The rest of the states lies in shells that aren't named, such as most elements' outer s, or in no orbital, as between the atoms. Most metals' empty p shells aren't projected on, so their neighbours' counts and shares take in part of that weight.", "These states are calculated without spin–orbit coupling, which would split Hg 5d.", "The remaining notes are on the crystal's structure and ground state.", "r²SCAN can choose the wrong magnetic order, or give one to a crystal that really has none."], "caution": "The crystal's structure or ground state is in some doubt; see the notes after the results.", "structure": {"cell": {"a": 27.643, "b": 3.952, "c": 3.888, "beta": 96.25}, "sites": [["Ag", "2a", 0, 0, 0], ["Hg", "4i", 0.1995, 0, 0.21], ["Hg", "4i", 0.4015, 0, 0.3581], ["F", "4i", 0.0475, 0, 0.6276], ["F", "4i", 0.1482, 0, 0.6685], ["F", "4i", 0.2496, 0, 0.7496], ["F", "4i", 0.3503, 0, 0.8305], ["F", "4i", 0.4513, 0, 0.8785]], "relaxed_in": "r²SCAN", "starting_structure": "a calculated one from the Alexandria database"}, "values": {"filled_shells": {"Ag 4d": {"electrons_per_atom": 9.3, "centre_eV": -2.17, "lower_mark_eV": -4.6, "upper_mark_eV": -0.5}, "Hg 5d": {"electrons_per_atom": 9.9, "centre_eV": -4.05, "lower_mark_eV": -5.5, "upper_mark_eV": -1.5}, "F 2p": {"electrons_per_atom": 5.7, "centre_eV": -2.94, "lower_mark_eV": -5.3, "upper_mark_eV": -1.0}}, "shares_within_0.3_eV_of_the_valence_band_top_percent": {"F 2p": 49, "Ag 4d": 48, "Hg 5d": 2, "the rest": 1}, "shares_within_0.3_eV_of_the_conduction_band_bottom_percent": {"Ag 4d": 58, "F 2p": 37, "Hg 5d": 1, "the rest": 4}, "shares_of_the_highest_filled_state_percent": {"Ag 4d": 54, "F 2p": 44, "Hg 5d": 1, "the rest": 1}, "shares_of_the_lowest_empty_state_percent": {"Ag 4d": 58, "F 2p": 33, "Hg 5d": 2, "the rest": 8}}, "ground_state": {"method": "r²SCAN", "program": "our DFT code", "energy_above_hull_meV_per_atom": 17, "magnetic_order": "antiferromagnetic"}, "notes_on_the_results": {"notes": ["The remaining notes are on the crystal's structure and ground state.", "The crystal's relaxation began in space group I4/mmm with 15 atoms in the primitive cell, and didn't keep that symmetry.", "Against the structure on which the magnetic orders were first compared, the lowest one's relaxation strains the crystal by up to 1.9% and shifts atoms by up to 0.31 Å.", "Without a U, the gap in r²SCAN of a compound with moments on an open d shell can be several times too narrow."]}, "run_times": {"this_property": ["Our DFT code, r²SCAN single point with density of states (30 atoms, 256 k-points, 1,372-point k-mesh for the density of states, spin-polarised): 6.1 min on 16 vCPUs (Intel Xeon)."]}}